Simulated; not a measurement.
{"formula": "AgSbTeSe", "space_group": "P4/mmm", "property": "relaxed structure and formation energy", "method": {"name": "r²SCAN+rVV10", "program": "dft"}, "notes": ["A learned potential took the relaxation's first steps, and DFT finished it. No distortion of lower symmetry was looked for, except any that an order of spins or orbitals brings, so the crystal may be unstable against one.", "The values with spin–orbit coupling rest on a further run, with no atom moved. All the others leave it out.", "The hull is built from a list of measured and predicted phases of these elements, in the same method. Most of those were relaxed by a learned potential and then loosely by DFT, which in a few left the potential's cell as it was.", "In our tests the cohesive energies of 22 transition metals missed by 0.4 eV per atom on average, and a compound carries its elements' errors in proportion.", "The states at the Fermi level are averaged over about 0.1 eV.", "Our list of phases has no other structure of this formula, so none was compared.", "The relaxed crystal is itself among the listed phases, one from the Materials Project."], "structure": {"cell": {"a": 4.094, "c": 6.062}, "sites": [["Ag", "1a", 0, 0, 0], ["Sb", "1d", 0.5, 0.5, 0.5], ["Te", "1c", 0.5, 0.5, 0], ["Se", "1b", 0, 0, 0.5]], "relaxed_in": "r²SCAN+rVV10", "before_relaxation": {"source": "a calculated one from the Materials Project", "space_group": "P4/mmm", "cell": {"a": 4.117, "c": 6.212}, "sites": [["Ag", "1a", 0, 0, 0], ["Sb", "1d", 0.5, 0.5, 0.5], ["Te", "1c", 0.5, 0.5, 0], ["Se", "1b", 0, 0, 0.5]]}}, "values": {"formation_energy_eV_per_atom": -0.107, "energy_above_hull_meV_per_atom": 75, "cohesive_energy_eV_per_atom": 2.9, "band_gap_eV": 0.0, "states_at_fermi_level_per_eV_per_atom": 0.29, "unenhanced_sommerfeld_coefficient_mJ_per_K2_per_mol_of_atoms": 0.67, "density_g_per_cm3": 7.13, "volume_Å3_per_atom": 25.41, "magnetic_order": "none", "formation_energy_with_spin_orbit_eV_per_atom": -0.102, "band_gap_with_spin_orbit_eV": 0.0, "states_at_fermi_level_with_spin_orbit_per_eV_per_atom": 0.27, "dimensions_of_bonding": 3, "is_polar": false, "nearest_neighbours_Å": {"Ag–Te": 2.9, "Sb–Se": 2.9}, "neighbours": {"Ag": "4 Te at 2.90 Å and 2 Se at 3.03 Å [AgTe₄Se₂ octahedron]", "Sb": "4 Se at 2.90 Å and 2 Te at 3.03 Å [SbSe₄Te₂ octahedron]", "Te": "4 Ag at 2.90 Å and 2 Sb at 3.03 Å", "Se": "4 Sb at 2.90 Å and 2 Ag at 3.03 Å"}, "lowest_mixture_of_other_formulas": [{"formula": "Ag2Te", "space_group": "P2_1/c", "share_of_atoms": 0.375, "formation_energy_eV_per_atom": -0.081, "structure_is_from": "the Materials Project"}, {"formula": "Sb2Se3", "space_group": "Pnma", "share_of_atoms": 0.312, "formation_energy_eV_per_atom": -0.289, "structure_is_from": "the Materials Project"}, {"formula": "Sb2Te2Se", "space_group": "R-3m", "share_of_atoms": 0.312, "formation_energy_eV_per_atom": -0.194, "structure_is_from": "the Materials Project"}], "energy_above_that_mixture_meV_per_atom": 75}, "notes_on_the_results": {"notes": ["Through its 4 Te and 2 Se, Ag shares edges with 4 Ag and 8 Sb, and corners with 6 Ag (Ag–Te/Se–Ag 180°). Through its 2 Te and 4 Se, Sb shares edges with 8 Ag and 4 Sb, and corners with 6 Sb (Sb–Se/Te–Sb 180°).", "The formation energy is relative to fcc Ag, rhombohedral Sb, trigonal Te and trigonal Se.", "No lower state came from starting with parallel spins.", "Its electrons could fill whole bands, but these overlap the next by at least 0.84 eV."], "on_the_method": {"known_error": "On compounds with a large volume per atom in our tests, it missed measured formation enthalpies by 0.06 eV per atom and volumes by 1.7% on average. Its competing phases and elements may have used any of our builds. Put on one zero, their energies agreed within 0.13 meV per atom in nine of ten, but about one magnetic run in fifty ended in another state."}}, "run_times": {"relaxation_and_ground_state": ["The learned potential PET-MAD, first guess at the structure, which DFT may not use (4 atoms): 9 s on 4 vCPUs (Intel Xeon).", "r²SCAN+rVV10 single point, 4 runs (4 atoms): from 4 s (288 k-points, light settings) to 10 s (288 k-points, spin-polarised, light settings) on 4 vCPUs (Intel Xeon), summing to 27 s.", "r²SCAN+rVV10 relaxation (4 atoms, 384 k-points, 4 steps): 12 s on 4 vCPUs (Intel Xeon).", "r²SCAN+rVV10 relaxation (4 atoms, 2,016 k-points, 5 steps): 15 s on 16 vCPUs (Intel Xeon).", "r²SCAN+rVV10 single point with band energies, 3 runs (4 atoms, 490 k-points): from 6 s (bands at 19 k-points) to 12 s (bands at 209 k-points) on 4 vCPUs (Intel Xeon), summing to 26 s.", "r²SCAN+rVV10 single point with band energies (4 atoms, 490 k-points, bands at 646 k-points): 9 s on 16 vCPUs (Intel Xeon).", "r²SCAN+rVV10 single point with density of states (4 atoms, 1,372 k-points): 10 s on 4 vCPUs (Intel Xeon).", "r²SCAN+rVV10+SOC single point with density of states (4 atoms, 1,372 k-points): 19 s on 16 vCPUs (AMD EPYC).", "Together these used 17 vCPU-minutes."]}}